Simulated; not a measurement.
{"formula": "Cs2RbTiBr6", "space_group": "Pmmn", "property": "relaxed structure and formation energy", "method": {"name": "r²SCAN+U+rVV10 (U = 1.4 eV on Ti)", "program": "dft", "known_error": "On oxides and halides with a U in our tests, it missed measured formation enthalpies by 0.03 eV per atom and volumes by 2% on average. Its competing phases and elements may have used any of our builds. Put on one zero, their energies agreed within 0.13 meV per atom in nine of ten, but about one magnetic run in fifty ended in another state."}, "notes": ["A learned potential took the relaxation's first steps, and DFT finished it. No distortion of lower symmetry was looked for, except any that an order of spins or orbitals brings, so the crystal may be unstable against one.", "The hull is built from a list of measured and predicted phases of these elements, in the same method. Most of those were relaxed by a learned potential and then loosely by DFT, which in a few left the potential's cell as it was.", "The energies of the metals with a U, and of O₂, F₂ and Cl₂, each have a shift that is fitted to measured formation enthalpies.", "A label such as Br1 counts that element's sites, in the structure's order.", "The formation energy is relative to bcc Cs, bcc Rb, Ti's fitted energy and solid Br₂.", "Our list of phases has no other structure of this formula, so none was compared.", "In our tests on five chlorides and bromides, the gap in r²SCAN with a U was up to 1.5 eV too narrow.", "r²SCAN+U+rVV10 can choose the wrong magnetic order, or give one to a crystal that really has none.", "A U can give moments to a compound with one d electron that really has none, as it does the metal SrVO₃, and VO₂, whose ions really pair."], "caution": "Some of these results are doubtful; see the notes after them.", "values": {"formation_energy_eV_per_atom": -1.811, "energy_above_hull_meV_per_atom": 37, "band_gap_eV": 1.63, "gap_is_direct": true, "least_direct_gap_eV": 1.63, "density_g_per_cm3": 3.78, "volume_Å3_per_atom": 38.58, "magnetic_order": "ferromagnetic", "kind_of_order_is_decided_in_this_method": false, "net_moment_μB_per_formula_unit": 1.0, "dimensions_of_bonding": 3, "is_polar": false, "nearest_neighbours_Å": {"Ti–Br": 2.57, "Rb–Br": 3.21, "Cs–Br": 3.7}, "neighbours": {"Cs": "9 Br at 3.70 to 4.00 Å [2 more Br at 4.76 Å]", "Rb": "6 Br (4 at 3.21 and 2 at 3.25 Å) [RbBr₆ octahedron, angles 80 to 100°]", "Ti": "6 Br (2 at 2.57, 2 at 2.59 and 2 at 2.61 Å) [TiBr₆ octahedron]", "Br1": "1 Ti at 2.61 Å, 1 Rb at 3.21 Å and 3 Cs (1 at 3.70 and 2 at 3.88 Å)", "Br2": "1 Ti at 2.57 Å, 1 Rb at 3.21 Å and 2 Cs at 3.85 Å", "Br3": "1 Ti at 2.59 Å, 1 Rb at 3.25 Å and 4 Cs (2 at 3.85 and 2 at 4.00 Å)"}, "lowest_mixture_of_other_formulas": [{"formula": "Cs3Ti2Br9", "space_group": "Cmc2_1", "share_of_atoms": 0.7, "formation_energy_eV_per_atom": -1.778, "structure_is_by_analogy": true}, {"formula": "RbBr", "space_group": "Pm-3m", "share_of_atoms": 0.2, "formation_energy_eV_per_atom": -1.985, "structure_is_from": "the Materials Project"}, {"formula": "CsBr", "space_group": "Pm-3m", "share_of_atoms": 0.1, "formation_energy_eV_per_atom": -2.06, "structure_is_from": "the Materials Project"}], "energy_above_that_mixture_meV_per_atom": 37}, "structure": {"origin_choice": 2, "cell": {"a": 7.764, "b": 11.507, "c": 8.637}, "sites": [["Cs", "4e", 0.25, 0.0175, 0.2113], ["Rb", "2a", 0.25, 0.25, 0.7109], ["Ti", "2b", 0.25, 0.75, 0.7841], ["Br", "4e", 0.25, 0.5236, 0.7859], ["Br", "4f", 0.5148, 0.25, 0.4259], ["Br", "4f", 0.5181, 0.25, 0.9996]], "relaxed_in": "r²SCAN+U+rVV10 (U = 1.4 eV on Ti)", "before_relaxation": {"source": "a calculated one from the Alexandria database", "space_group": "Pmmn", "origin_choice": 2, "cell": {"a": 7.942, "b": 11.739, "c": 8.884}, "sites": [["Cs", "4e", 0.25, 0.0258, 0.2009], ["Rb", "2a", 0.25, 0.25, 0.7051], ["Ti", "2b", 0.25, 0.75, 0.7883], ["Br", "4e", 0.25, 0.5279, 0.7877], ["Br", "4f", 0.5158, 0.25, 0.4148], ["Br", "4f", 0.5219, 0.25, 0.9982]]}}, "notes_on_the_results": {"notes": ["The RbBr in the mixture lies 3 meV per atom below its usual form, which is in space group Fm-3m (COD 9009737).", "The magnetic order is undecided, since the lowest states are too close to rank with confidence. The spins lie 7.8 Å or more apart and hardly couple, so they would be paramagnetic at all but the lowest temperatures.", "The gap depends on the order: in r²SCAN+U+rVV10 and on the same k-points, another state, with opposed spins and no net moment, has a gap that is 0.11 eV wider.", "Occupations of the d shells' natural orbitals, out of 1 for each spin, with U = 1.4 eV on Ti: Ti, majority 0.99, 0.29, 0.25, 0.10 × 2 and minority 0.24, 0.23, 0.09, 0.08, 0.06.", "The electrons with a U may settle in several states, and this is the lowest that a search found in this cell.", "The band gap is direct, at Γ. Both edges of the gap belong to the majority spin."]}, "run_times": {"relaxation_and_ground_state": ["The learned potential PET-MAD, first guess at the structure, which DFT may not use (20 atoms): 10 s on 4 vCPUs (AMD EPYC).", "r²SCAN+U+rVV10 single point, 7 runs (spin-polarised): from 8 s (20 atoms, 18 k-points) to 24 s (40 atoms, 9 k-points, light settings) on 16 vCPUs (Intel Xeon), summing to 1.9 min.", "r²SCAN+U+rVV10 single point, 5 runs (20 atoms, 8 k-points, light settings): from 22 s to 41 s (spin-polarised) on 4 vCPUs (Intel Xeon), summing to 2.5 min.", "r²SCAN+U+rVV10 search for the lowest filling of the orbitals, 2 runs (20 atoms, 4 k-points, spin-polarised, light settings): 79 s to 8.8 min each on 4 vCPUs (Intel Xeon).", "r²SCAN+U+rVV10 relaxation, 3 runs (20 atoms, spin-polarised): from 34 s (72 k-points, 2 steps) to 74 s (18 k-points, 7 steps) on 16 vCPUs (Intel Xeon), summing to 2.8 min.", "r²SCAN+U+rVV10 single point with band energies, 2 runs (20 atoms, 72 k-points, spin-polarised): 14 s (bands at 4 k-points) and 59 s (bands at 47 k-points) on 16 vCPUs.", "Together these used 2.4 vCPU-hours."]}}